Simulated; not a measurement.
{"formula": "Sn2P2Se6", "space_group": "P2_1/c", "property": "relaxed structure and ground state", "method": {"name": "LDA", "program": "dft", "in_general": "The crystal is relaxed with density functional theory in a plane-wave PAW code, using LDA, the local density approximation, with spin. DFT starts from a learned potential's guess (PET-MAD or PET-OMat) where that lies near the starting structure, and from the starting structure too where the guess goes far. A few collinear magnetic orders are tried wherever a moment survives, and the relaxation keeps the starting symmetry unless such an order lowers it. All this is at 0 K, for perfectly ordered crystals, without zero-point energy, spin–orbit coupling, a Hubbard U or long-range dispersion forces.", "caveats": ["Its PAW files were made for PBE, and in tests two programs' LDA formation energies typically differed by 0.01 eV per atom, and by 0.02 in oxides."]}, "notes": ["Its formula, as written here, counts as 2 formula units."], "values": {"volume_Å3_per_atom": 23.68, "density_g_per_cm3": 5.42, "formation_energy_eV_per_atom": -0.241, "band_gap_eV": 0.99, "least_direct_gap_eV": 1.21, "magnetic_order": "none"}, "structure": {"cell": {"a": 6.738, "b": 7.542, "c": 11.348, "beta": 124.8}, "sites": [["Sn", "4e", 0.2076, 0.1156, 0.241], ["P", "4e", 0.1303, 0.6069, 0.0659], ["Se", "4e", 0.1123, 0.1895, 0.9447], ["Se", "4e", 0.2865, 0.7038, 0.9533], ["Se", "4e", 0.3896, 0.0132, 0.7767]], "relaxed_in": "LDA", "starting_structure": "a measured one from the Crystallography Open Database", "before_relaxation": {"space_group": "P2_1/c", "cell": {"a": 6.81, "b": 7.679, "c": 11.706, "beta": 124.47}, "sites": [["Sn", "4e", 0.2158, 0.1251, 0.254], ["P", "4e", 0.1249, 0.6062, 0.0649], ["Se", "4e", 0.1083, 0.1916, 0.944], ["Se", "4e", 0.2862, 0.6979, 0.9585], ["Se", "4e", 0.3787, 0.0075, 0.7693]]}}, "measured": ["Measured at an unlisted temperature: a = 6.810 Å, b = 7.679 Å, c = 11.706 Å and β = 124.47° (Soviet Physics, Crystallography 33, 761, 1988; COD 1540830). The relaxed volume is 6.2% smaller. In the measured cell, the relaxed fractional coordinates put every atom within 0.15 Å of its measured place."], "notes_on_the_results": {"notes": ["Relaxed Sn₂P₂Se₆ (its formula unit is taken as SnPSe₃): space group P2_1/c, 20 atoms in the primitive cell, 23.68 Å³ per atom, 5.42 g/cm³", "Neighbours: Sn has 8 Se at 2.99 to 3.26 Å. P has 3 Se (2 at 2.19 and 1 at 2.20 Å) and 1 P at 2.22 Å. Se1 has 1 P at 2.19 Å and 3 Sn (1 at 3.03, 1 at 3.09 and 1 at 3.10 Å). Se2 has 1 P at 2.19 Å and 3 Sn (1 at 3.07, 1 at 3.23 and 1 at 3.26 Å). Se3 has 1 P at 2.20 Å and 2 Sn at 2.99 and 3.00 Å. The shortest Sn–P distance is 3.56 Å.", "DFT ends in this structure both from the starting structure and from a learned potential's guess.", "Formation energy: −0.241 eV per atom, from white Sn (space group I4_1/amd; LDA puts this form 18 meV per atom lower than grey Sn), black P (space group Cmce; measured enthalpies usually start from red P or else from white P, which lies higher) and trigonal Se (space group P3_121).", "Magnetism: no moments survive from a start with parallel spins.", "Band gap (LDA): 0.99 eV, indirect, from a point near k = (0, 0.37, 0) to a point near k = (0.37, 0, −0.64). The least direct gap is 1.21 eV, at a point near k = (0.42, 0, −0.64). Here k is in the reciprocal axes of the conventional cell."]}, "run_times": {"this_calculation": ["LDA single point, 2 runs (20 atoms, 24 k-points, spin-polarised): 25 to 27 s each on 4 vCPUs (AMD EPYC).", "LDA relaxation, 4 runs (20 atoms): from 12 s (24 k-points, 6 steps) to 23 s (24 k-points, 13 steps) on 16 vCPUs, summing to 68 s.", "LDA relaxation (20 atoms, 12 k-points, 7 steps): 20 s on 4 vCPUs (AMD EPYC).", "LDA single point with band energies (20 atoms, 24 k-points, bands at 71 k-points): 19 s on 16 vCPUs (AMD EPYC).", "LDA single point with band energies, 2 runs (20 atoms, 24 k-points): 17 s (bands at 10 k-points) and 19 s (bands at 30 k-points) on 4 vCPUs (AMD EPYC).", "Together these used 30 vCPU-minutes."]}}